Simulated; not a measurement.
{"formula": "Tl2CePuS4", "space_group": "P2/m", "property": "magnetic ordering temperature, exchange couplings and magnons", "method": {"name": "r²SCAN linear response, with a classical Monte Carlo", "program": "The DFT code and UppASD 6.0.2", "known_error": "Our tests had too few crystals with such spins to give its error."}, "notes": ["These values belong to the calculated collinear order, which may well not be the real one, and another order would have others.", "Because of the f moments of Ce and Pu, none of the figures below is given as a value.", "The spins are turned slightly, with all the electrons free to relax, and the energy is mapped on E = −Σ J e·e over pairs of unit vectors, so a positive J favours parallel spins.", "The response is on a k-mesh of 64 points, with 172 empty bands and a smearing of 0.05 eV.", "The Curie–Weiss temperature is much rougher than an ordering temperature, and can have the wrong sign where couplings compete.", "The remaining notes are on the crystal's structure and ground state.", "r²SCAN leaves the 4f electron of trivalent Ce at the Fermi level, which can make an insulator a metal. A partly filled 4f shell has several states in r²SCAN, and a calculation can end in one that is up to 0.1 eV per atom above the lowest.", "A partly filled 5f shell has several states in r²SCAN, and a calculation can end in one that is up to 0.1 eV per atom above the lowest, with another gap and another ranking of the magnetic orders.", "r²SCAN puts the filled 5f levels of plutonium too high and the empty ones too low, so the real gap may be much wider than r²SCAN's.", "r²SCAN+rVV10 can choose the wrong magnetic order, or give one to a crystal that really has none."], "caution": "Some of these results are doubtful; see the notes after them.", "structure": {"cell": {"a": 7.179, "b": 4.163, "c": 7.753, "beta": 108.08}, "sites": [["Tl", "1a", 0, 0, 0], ["Tl", "1e", 0.5, 0.5, 0], ["Ce", "1f", 0, 0.5, 0.5], ["Pu", "1g", 0.5, 0, 0.5], ["S", "2m", 0.2398, 0, 0.7054], ["S", "2n", 0.2705, 0.5, 0.2972]], "relaxed_in": "r²SCAN+rVV10", "starting_structure": "a calculated one from the Alexandria database"}, "values": {"neel_temperature_K": null}, "ground_state": {"method": "r²SCAN+rVV10", "program": "dft", "energy_above_hull_meV_per_atom": 1, "magnetic_order": "antiferromagnetic"}, "notes_on_the_results": {"notes": ["In this calculation it is an insulator, with a gap of 0.34 eV. That is judged on a k-mesh, between whose points so narrow a gap may close. Its spins are Ce 1.00 and Pu 4.99 μB, with what they induce around them. Spin–orbit coupling is left out, and the functional describes the f moments of Ce and Pu badly, so what follows may be far from the truth.", "The chief couplings in meV, each with the first atom's number of such neighbours and how their spins lie: Ce–Pu +1.27 (2 at 4.15 Å, parallel), +0.80 (2 at 4.15 Å, opposed), +0.14 (2 at 7.20 Å, parallel), +0.03 (2 at 7.20 Å, opposed); Ce–Ce +0.03 (2 at 4.16 Å, opposed); Pu–Pu −0.29 (2 at 4.16 Å, opposed), +0.29 (2 at 8.30 Å, parallel), −0.01 (2 at 8.30 Å, parallel), −0.09 (2 at 8.80 Å, opposed), −0.05 (2 at 8.80 Å, opposed). They are chosen by strength, number and nearness, and the strongest left out is Pu–Pu −0.20 (2 at 12.10 Å, opposed), −0.13 (2 at 12.10 Å, opposed), +0.01 (2 at 12.10 Å, opposed).", "All of one atom's couplings add up to: Ce +0.99, Pu +2.47 meV. In such a sum each counts as positive where it favours this order. The model fades them out between 7 and 14 Å, and each sum is of the faded ones, though the chief couplings are given whole. Pairs that the crystal's symmetry relates have different couplings in this order, which no Heisenberg model on a rigid lattice would give. The couplings are therefore averaged, and then add up to: Ce −0.20, Pu +1.28 meV. In the model, parallel spins lie 1.9 meV per spin below this order, with the structure held.", "Cooled in UppASD, the model ends in another collinear order, 2.1 meV per spin below this order. That gain is 88.5% of the cooled state's energy. In that state the Ce–Pu pairs at 4.15 Å that are opposed in this order have a mean cosine of +1.00, and the Pu–Pu pairs at 4.16 Å that are opposed in this order have a mean cosine of +1.00. That is for the averaged couplings. With those that were calculated, a small turn lowers this order's energy markedly, so a canted state or another order may lie lower.", "In a classical Monte Carlo (UppASD) the cooled state orders at 12 K, against 18 K in mean field. That state isn't the collinear order that was calculated. Couplings from small turns may not hold so far from the calculated order, so they suggest only that turning some spins would lower it. The Curie–Weiss temperature is +4.2 K for these classical spins.", "In our tests this response put near neighbours' couplings up to about 4 meV too far in favour of the order that it started from. With couplings as weak as these, that can decide whether the order is stable, and raise its temperature and its magnons' energies and speeds.", "With the same couplings, quantum spins that all had one S would have mean-field and Curie–Weiss temperatures (S + 1)/S times as large as these classical ones. But the model's moments differ in size, and if the real spins do too, no such factor holds.", "The remaining notes are on the crystal's structure and ground state.", "The ground state's moments on plutonium are the spins alone, without the orbital moments that spin–orbit coupling brings. The real moments on plutonium, and their order, may be quite different, or they may vanish."]}, "run_times": {"this_property": ["r²SCAN single point (16 atoms, 48 k-points, spin-polarised, light settings): 4.0 min on 16 vCPUs (Intel Xeon).", "r²SCAN single point with exchange couplings (16 atoms, 64 k-points, spin-polarised): 13 min on 32 vCPUs (Intel Xeon).", "UppASD, classical Heisenberg Monte Carlo temperature scan with the model's ground state (4 spins and 180 couplings per cell, supercells of some thousands of spins): 39 s on 16 vCPUs (AMD EPYC).", "Together these used 8.4 vCPU-hours."]}}